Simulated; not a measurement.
{"formula": "Mg2Ga2SeS4", "space_group": "P-3m1", "property": "point defect", "of": {"defect": "Al on Mg's site"}, "method": {"name": "r²SCAN+rVV10 supercell at one k-point, searched from several starting structures in PBEsol, corrected for its size, and set against HSE06's band edges", "program": "VASP 6.6.1, with our DFT code for the band edges and the permittivity, and pydefect 0.10.1 for the correction", "known_error": "Twenty donors' levels were 0.15 eV from measured ones on average, but the seven deeper than 0.1 eV were 0.4 off and the worst 1.4; formation energies were 0.5 eV off for Schottky and Frenkel pairs, nearly all in halides, and a like calculation of neutral oxygen vacancies was 0.8 eV off."}, "notes": ["Charges from +1 to −1 were calculated, in a supercell of 63 atoms whose images lie 9.9 Å apart. There, at one mean-value k-point, away from Γ, VASP relaxed eleven defect structures with PBEsol, and then, with r²SCAN+rVV10, the best at each charge that the defect held. A relaxation stops, often at its first step in the second functional, once it is predicted to gain under 4 meV more in the first or 8 meV in the second, and that gain is counted. One that runs out of steps may have up to 50 meV left. The size correction (after Kumagai and Oba) uses a static permittivity of 7.3 to 10.8 by axis.", "Only the nearest neighbours are listed, so longer bonds may be left out."], "caution": "Some of these results are doubtful; see the notes after them.", "values": {"host_band_gap_eV": 1.34, "stable_charges": [1, 0], "transition_levels": [{"charges": "+1/0", "above_valence_band_eV": 1.31, "below_conduction_band_eV": 0.03, "kind": "shallow donor"}], "formation_energy_with_fermi_level_at_valence_band_top_eV": {"+1": -0.77, "0": 0.54, "-1": 2.46}, "formation_energy_with_fermi_level_in_mid_gap_eV": -0.1, "growth_for_these_energies": {"favours_the_defect": "most", "chemical_potentials_from_elements_at_0_K_eV": {"Al": -1.55, "Mg": -2.27}, "in_equilibrium_with": ["the phases into which the crystal would decompose, in its place", "solid MgS from the Materials Project", "solid MgGa₂S₄ from the Materials Project", "solid GaS from the Materials Project", "solid MgAl₂S₄ from the Materials Project"]}}, "structure": {"cell": {"a": 3.734, "c": 15.343}, "sites": [["Mg", "2d", "1/3", "2/3", 0.1056], ["Ga", "2d", "1/3", "2/3", 0.6661], ["Se", "1a", 0, 0, 0], ["S", "2d", "1/3", "2/3", 0.3971], ["S", "2d", "1/3", "2/3", 0.8084]], "relaxed_in": "r²SCAN+rVV10", "starting_structure": "a calculated one, made by putting other elements into a structure from the Materials Project or the Crystallography Open Database and relaxing it with the learned potential PET-OMat"}, "ground_state": {"method": "r²SCAN+rVV10", "program": "our DFT code", "energy_above_hull_meV_per_atom": 42, "magnetic_order": "none"}, "notes_on_the_results": {"notes": ["Aligned by the mean electrostatic potential, HSE06's valence-band top lies 0.27 eV below r²SCAN+rVV10's, and its conduction-band bottom 0.19 eV above r²SCAN+rVV10's, whose gap is 0.88 eV with the supercell's settings. Unless it is said below, a deep level stays put while those edges move, so its depth changes by that edge's shift.", "The level (+1/0) is shallow: no deeper state of its electron was found by a search that began in PBEsol, and a hydrogen-like model with a calculated band mass of 0.23 free-electron masses binds it by roughly 0.034 eV. No negative state was found to be stable in the gap (though the crossing (+1/−1) lies only 0.28 eV inside the conduction band).", "At a charge of +1, it has 3 S at 2.42 Å and 3 Se at 2.57 Å, where Mg had 3 S at 2.53 Å and 3 Se at 2.70 Å.", "At a charge of −1 it or the atoms near it can rearrange, but the best such structure that was found misses being stable by 0.59 eV where it comes nearest: it has 3 S at 2.27 to 2.41 Å and 3 Se at 2.59 to 2.67 Å, where Mg had 3 S at 2.53 Å and 3 Se at 2.70 Å.", "These energies put the crystal 42 meV per atom above its competing phases of other formulas, so it is taken as level with them, which narrows the chemical potentials' range or fixes them.", "With the Fermi level less than 0.77 eV above the valence-band top its energy is below zero, so it would form until it had pushed the Fermi level back.", "The remaining notes are on the crystal's structure and ground state.", "At its size, the gap in r²SCAN+rVV10 is typically 20 to 40% too narrow, by our tests, and can be under half the real one."]}, "run_times": {"this_property": ["Our DFT code, r²SCAN single point (9 atoms, 72 k-points): 4 s on 4 vCPUs (Intel Xeon 6975P-C).", "Our DFT code, r²SCAN single point (9 atoms, 300 k-points): 3 s on 16 vCPUs (AMD EPYC).", "Our DFT code, r²SCAN single point with band energies, 3 runs (9 atoms, 144 k-points): from 10 s (bands at 4 k-points) to 38 s (bands at 95 k-points) on 4 vCPUs, summing to 61 s.", "Our DFT code, HSE06 single point (9 atoms, 98 k-points): 23 s on 16 vCPUs (Intel Xeon).", "Our DFT code, r²SCAN DFPT Γ-point phonons, permittivity and Born charges with their ground state (9 atoms, 144 k-points, 432-point k-mesh for the density and further k-points of its own for the field's response): 3.1 min on 4 vCPUs (Intel Xeon 6975P-C).", "pydefect, finite-size charge corrections, 14 runs: 2 to 4 s each on 4 vCPUs, summing to 32 s.", "Its runs, timed or not, include those on the perfect crystal, and any on an element, but not those behind its hull of competing phases."]}}